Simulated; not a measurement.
{"capacitor": "A film of polar (Pca2₁) Hf₀.₅Zr₀.₅O₂ (001), 4 cation planes thick, at the polar bulk's lattice, between N-ended TiN(111) electrodes", "model": "It's a periodic stack at 0 K, which starts as one domain with abrupt, coherent interfaces, though the search may move their outermost anions. One slab of the electrode joins the film's top to the next image's bottom, which shorts the capacitor. The cell's area is 79.2 Å², each plane has 6 of the film's cations, and the electrodes are strained onto it. The alloy is one ordered arrangement, with the same composition in every layer, so its gap can differ from a random alloy's. Unless a change is named, the film starts stoichiometric, with each face ending in half of a plane of O, one for each outermost cation. Polarisation is counted from the cubic fluorite's, with every O kept between its two planes of cations.", "method": "Plane-wave PAW DFT in VASP 6.6.1 at 520 eV, with 2 irreducible k-points, Gaussian smearing of 0.15 eV and no spin. For each face the learned potential PET-MAD proposed structures, from a basin-hopping search of the registry and the outermost atoms' places, at one orientation of the electrode. Where it found several low ones, they were ranked by three DFT steps each, in a film of 6 cation planes whose middle was held as in the bulk. The whole stack's atoms and its third cell vector were then relaxed in r²SCAN+rVV10, with PET-MAD proposing the steps. Every other method is a single point on that structure. A barrier is the distance from the Fermi level to the film's band edge, extrapolated to its outermost cations along the straight line of the electrostatic potential at its middle's atoms, whose slope is the field. In a polar (001) fluorite that line is fitted with a tail from each face, which falls to 31% a plane, so its field is the one that the middle would have without the faces' distortions. r²SCAN+rVV10's edges are those of a crystal that repeats the film's middle, on a Γ-centred mesh and without spin–orbit coupling. Each other method's edges are those, moved by its difference from r²SCAN+rVV10 in the bulk. r²SCAN+rVV10, PBEsol, LDA and RPBE, whose gaps are too small, are each self-consistent in the whole stack. The values with HSE06's edges keep r²SCAN+rVV10's potential and Fermi level in the stack. The polarisation is the Berry phase of the crystal that repeats the middle, and the displacement field adds the electrons' response to the film's field, by PBEsol's optical permittivity. A layer's offset is null where it lacks a fifth or more of the bulk's anions. A contact is a pair within 1.2 times the sum of its covalent radii, and isn't a bond where anions lie between two metals.", "known_errors": "These ideal interfaces miss our marks against measured ones, which are rough, oxidised and full of defects. Our 52 barriers with HSE06's edges are a mean of 0.6 eV (28%) off, counting three that we couldn't calculate as wholly wrong, and their changes between electrodes 0.47 eV (94%), with 71% of signs right. In GaN the Fermi level always came out too near the valence band, by up to 1.2 eV. In our own tests, HSE06 in the whole stack differed from its edges alone by a mean of 0.15 eV, and by up to 0.7 (25%). An electrode twice as thick moved two stacks' barriers by up to 0.07 eV (3%), and Quantum ESPRESSO matched VASP's PBEsol barriers to a mean of 0.01 eV (under 1%). The barriers' changes on switching also miss our mark. Eight are a mean of 0.7 eV (130%) from measured ones, which is worse than guessing no change. SrRuO₃'s screening length on BaTiO₃ is 2.1 and 3.4 times two measured ones. An electrode twice as thick moved two stacks' changes by 0.05 eV (14 and 10%). Faces of nearly the same energy can have very different barriers, and the search can miss a lower one. Between HfO₂, Hf₀.₅Zr₀.₅O₂ and ZrO₂ on one electrode, beyond the usual shift between those films, 30% of the barriers differed by over 0.25 eV (14% of their mean), and the worst by 2.5 eV, which can reverse the change on switching. So such a difference may come from the face that was found, and not from the film or electrode.", "numerical_checks": "The relaxation took 7 DFT points, and left a largest force of 0.029 eV/Å. A single point with spin ended with no moment over 0.05 µB.", "doubts": ["Some of these results are doubtful; see the notes after them."], "the_film's_bulk": {"lattice": "stress-free", "atoms_in_its_cell": 12, "that_cell's_r²SCAN+rVV10_edges_A": [5.245, 5.035, 5.057], "angles_deg": [90.0, 90.0, 90.0], "gaps_eV": {"r²SCAN+rVV10": 4.59, "PBEsol": 4.03, "LDA": 3.97, "RPBE": 4.14, "TASK": 5.33, "HSE06": 5.75}, "the_polar_phase's_r²SCAN+rVV10_polarisation_across_the_film_uC_per_cm2": 54.7, "its_PBEsol_optical_permittivity": 5.22}, "the_electrodes": {"crystal": "rock-salt TiN", "face": "N-ended TiN(111)", "r²SCAN+rVV10_bulk_a_b_c_A": [4.222, 4.222, 4.222], "principal_strains_to_fit_the_film_percent": [1.4, 1.2], "atomic_planes": 11, "atoms_in_its_first_plane": {"N": 10}}, "polarised_upwards": {"outcome": "Its middle is no longer one crystal: its layers differ, or its cells side by side do, as in domains. So no barrier or polarisation is given.", "between_the_outermost_cation_planes_A": 7.26, "r²SCAN+rVV10_cation_planes_from_the_bottom": {"height_A": [0.0, 2.48, 4.92, 7.26], "cations'_offset_above_their_layer's_anions_A": [null, 0.42, 0.43, null], "that_offset_in_the_bulk_A": [0.29, 0.29, 0.29, 0.29], "states_at_the_Fermi_level_per_eV_and_cation": [0.00016, 4.1e-05, 0.00029, 0.0048], "nearest_phase_of_each_pair_of_neighbouring_layers": ["polar upwards, but distorted", "polar upwards, but distorted", "polar upwards, but distorted"], "cations'_mean_Bader_charge_e": [2.63, 2.67, 2.67, 2.59]}, "r²SCAN+rVV10_interfaces": {"bottom": {"outermost_cations_to_the_electrode's_first_plane_A": 3.7, "that_plane's_buckling_A": 0.28, "outermost_non-metals'_heights_beyond_those_cations_A": {"O": [1.17, 1.28, 1.33, 1.35, 1.36, 1.41]}, "contacts_from_the_film_to_the_electrode": [{"pair": "O–Ti", "per_nm2": 8.8, "shortest_and_mean_A": [1.88, 2.01]}, {"pair": "Hf–Ti", "per_nm2": 5.0, "shortest_and_mean_A": [3.08, 3.5]}, {"pair": "Zr–Ti", "per_nm2": 6.3, "shortest_and_mean_A": [3.31, 3.69]}], "the_film_is_reconstructed_here": "Its atoms under the outermost cations lie up to 0.5 Å from the bulk's sites.", "Bader_charge_of_the_electrode's_nearer_half_e_per_nm2": 3.03, "outermost_non-metals'_mean_Bader_charges_e": {"O": -1.27}, "search": "PET-MAD relaxed 192 structures, and DFT tried 4. In J/m² over the chosen one they had 0.00, 0.02, 0.00, 0.10 in r²SCAN+rVV10, roughly, and 0.00, 0.04, 0.07, 0.11 on PET-MAD."}, "top": {"outermost_cations_to_the_electrode's_first_plane_A": 2.07, "that_plane's_buckling_A": 0.13, "outermost_non-metals'_heights_beyond_those_cations_A": {"O": [-0.26, -0.25, -0.2, -0.19, -0.09, 0.45]}, "contacts_from_the_film_to_the_electrode": [{"pair": "O–Ti", "per_nm2": 1.3, "shortest_and_mean_A": [2.05, 2.05]}, {"pair": "Hf–N", "per_nm2": 6.3, "shortest_and_mean_A": [2.23, 2.52]}, {"pair": "Zr–N", "per_nm2": 7.6, "shortest_and_mean_A": [2.27, 2.49]}, {"pair": "Zr–Ti", "per_nm2": 11.4, "shortest_and_mean_A": [3.13, 3.45]}, {"pair": "Hf–Ti", "per_nm2": 11.4, "shortest_and_mean_A": [3.2, 3.52]}], "the_film_is_reconstructed_here": "Its atoms under the outermost cations lie up to 1.0 Å from the bulk's sites.", "Bader_charge_of_the_electrode's_nearer_half_e_per_nm2": -3.83, "outermost_non-metals'_mean_Bader_charges_e": {"O": -1.26}, "search": "PET-MAD relaxed 192 structures, and DFT tried 4. In J/m² over the chosen one they had 0.00, 0.02, 0.03, 0.18 in r²SCAN+rVV10, roughly, and 0.00, 0.01, 0.03, 0.10 on PET-MAD."}}, "r²SCAN+rVV10_structure": {"formula": "O48Hf12Zr12N60Ti50", "cell_A": [[5.245, 0.0, 0.0], [0.005, 15.105, 0.0], [1.299, 0.92, 24.758]], "only_these_atoms_are_printed": "those from 0.7 Å inside the outermost cations' planes to 3.7 Å outside", "atoms_x_y_z_A": "N 0.37 14.50 -3.68; N 3.00 13.12 -3.67; N 0.34 5.50 -3.65; N 0.42 2.35 -3.63; N 0.37 11.56 -3.61; N 3.04 1.01 -3.58; Ti 2.14 14.57 -2.86; Ti 4.96 3.87 -2.76; Ti 4.67 12.98 -2.61; O 3.53 14.31 -1.41; O 0.92 13.83 -1.36; O 3.97 11.77 -1.35; O 0.99 4.08 -1.33; O 3.78 3.83 -1.28; O 3.48 8.90 -1.17; Hf 4.63 10.19 -0.09; Zr 2.42 12.79 -0.08; Zr 2.40 2.86 -0.05; Hf 4.97 15.09 0.01; Zr 2.47 7.74 0.08; Hf 5.04 4.97 0.12; O 0.56 6.82 0.27; O 0.64 1.74 0.32; O 3.23 5.94 0.45; O 3.25 1.07 0.46; O 0.67 11.79 0.53; O 4.54 5.79 7.00; O 2.01 6.82 7.01; O 4.66 0.72 7.06; O 2.07 1.90 7.07; Hf 0.13 7.55 7.17; Hf 0.16 2.51 7.18; O 2.04 12.09 7.18; Zr 2.76 0.08 7.21; Zr 2.63 10.20 7.25; Hf 0.15 12.72 7.31; Zr 2.75 5.03 7.45; O 4.49 10.94 7.71; N 0.80 14.00 9.25; N 3.42 3.48 9.28; N 3.31 9.35 9.28; N 0.69 7.93 9.30; N 0.86 4.92 9.31; N 1.01 10.98 9.35; N 0.70 1.96 9.36; N 3.48 12.60 9.37; N 3.32 0.42 9.38; N 3.39 6.38 9.38; Ti 4.36 10.93 9.75; Ti 1.64 6.45 10.21; Ti 1.59 0.42 10.24; Ti 4.22 1.94 10.25; Ti 4.33 4.94 10.25; Ti 1.66 3.43 10.25; Ti 4.31 14.01 10.26; Ti 4.22 7.95 10.27; Ti 1.76 12.50 10.28; Ti 1.62 9.47 10.30"}}, "notes_on_the_results": {"doubts": ["The film is too thin to have a bulk-like middle, so no barrier or field is given, and its polarisation is rough.", "In this stack, the film didn't keep its starting state throughout. Its middle is no longer one crystal: its layers differ, or its cells side by side do, as in domains. So no barrier or polarisation is given.", "In this stack, the bottom electrode's plane 2, counted from the film, rearranged, with atoms 0.8 Å (rms) from its crystal's sites."]}, "run_times": ["r²SCAN+rVV10 relaxation of the film's bulk crystal in VASP (12 atoms): 974 s on 32 vCPUs (AMD EPYC).", "r²SCAN+rVV10, PBEsol, LDA, RPBE, TASK band edges of the film's bulk crystal in VASP (12 atoms): 110 s on 32 vCPUs (AMD EPYC).", "HSE06 band edges of the film's bulk crystal in VASP (12 atoms): 2,856 s on 32 vCPUs (AMD EPYC).", "r²SCAN+rVV10 Berry phases and PBEsol optical permittivity of the film's bulk crystal in VASP (12 atoms): 1,084 s on 32 vCPUs (AMD EPYC).", "r²SCAN+rVV10 relaxation of an electrode's bulk crystal in VASP (8 atoms): 752 s on 16 vCPUs (AMD EPYC).", "search for an interface's structure with the learned potential PET-MAD, 2 runs (182 atoms): 984 to 1,225 s each on 32 vCPUs (AMD EPYC).", "first relaxation of a capacitor with the learned potential PET-MAD, 8 runs (182 to 218 atoms): 18 to 26 s each on 8 vCPUs (AMD EPYC, Intel Xeon).", "r²SCAN+rVV10 relaxation of a capacitor in VASP, with steps from PET-MAD, 8 runs (182 to 218 atoms): 4,741 to 15,058 s each on 32 vCPUs (AMD EPYC, Intel Xeon).", "r²SCAN+rVV10 single point of a capacitor in VASP, with Bader charges by critic2 (182 atoms): 1,799 s on 32 vCPUs (AMD EPYC).", "PBEsol, LDA, RPBE single points of a capacitor in VASP (182 atoms): 2,359 s on 32 vCPUs (AMD EPYC).", "PBEsol single point of a capacitor in VASP (182 atoms): 2,061 s on 32 vCPUs (AMD EPYC).", "r²SCAN+rVV10 single point of a capacitor with spin in VASP (182 atoms): 2,533 s on 32 vCPUs (AMD EPYC).", "TASK single point of a capacitor in VASP (182 atoms): 2,423 s on 32 vCPUs (Intel Xeon).", "r²SCAN+rVV10 band edges and Berry phase of a crystal that repeats the film's middle in VASP (12 atoms): 83 s on 32 vCPUs (Intel Xeon)."]}